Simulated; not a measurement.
{"formula": "VO2", "space_group": "P4_2/mnm", "property": "Bader charges", "method": {"name": "r²SCAN+U (U = 1 eV on V), with Bader's analysis of the density", "program": "our DFT code", "known_error": "In our tests on over 100 crystals, our DFT code's and VASP's mean charges of an element differed by 0.01 e in the median, and by about 0.3 e at most, in perchlorates, where our DFT code's match a calculation with all the electrons."}, "notes": ["A Bader charge is not an oxidation state: in a salt it's usually smaller, and in an alloy it also counts how the atoms share the space.", "Our own script averages the atoms' charges, and gives any maximum of the density on a bond between two like atoms of a non-metal or metalloid to those atoms.", "The remaining notes are on the crystal's structure and ground state.", "A measured crystal that otherwise matches it is reported with a distortion to a lower symmetry, which the calculated one lacks.", "r²SCAN+U can choose the wrong magnetic order, or give one to a crystal that really has none.", "A U can give moments to a compound with one d electron that really has none, as it does the metal SrVO₃, and VO₂, whose ions really pair."], "structure": {"cell": {"a": 4.44, "c": 2.991}, "sites": [["V", "2a", 0, 0, 0], ["O", "4f", 0.2982, 0.2982, 0]], "relaxed_in": "r²SCAN+U (U = 1 eV on V)", "starting_structure": "a calculated one from the Materials Project"}, "values": {"mean_charges_e": {"V": 2.25, "O": -1.13}, "mean_basin_volumes_Å3": {"V": 6.8, "O": 11.3}}, "ground_state": {"method": "r²SCAN+U", "program": "our DFT code", "energy_above_hull_meV_per_atom": 0, "magnetic_order": "ferromagnetic"}, "run_times": {"this_property": ["Our DFT code, r²SCAN+U single point with Bader charges (6 atoms, 1,024 k-points, spin-polarised): 11 s on 4 vCPUs (AMD EPYC)."]}}